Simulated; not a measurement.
{"formula": "KBO2", "space_group": "R-3c", "property": "electronic permittivity and Born charges", "method": {"name": "HSE06 perturbation theory, with the ions held, on the structure from r²SCAN", "program": "dft", "known_error": "In our tests of HSE06 on 19 crystals without moments, the electronic permittivity was typically 2% from the measured one, and at worst 35% too low."}, "notes": ["The indices and the reflectance, at normal incidence, hold well below the gap and above the vibrations, and the polarisability is by Clausius and Mossotti's relation. A single permittivity is a mean over directions, and the single index and the reflectance follow from the mean electronic permittivity. The principal indices are listed lowest first, and the birefringence is their spread.", "Tensors have x along a and y in the plane of a and b, and a Born tensor is that of the atom at its site's listed position, with a row for each direction of the field. An element's sites are numbered in the structure's order.", "The structure's stability wasn't tested in HSE06.", "The remaining notes are on the crystal's structure and ground state.", "The gap in r²SCAN is typically 20 to 30% too narrow, by our tests."], "structure": {"cell": {"a": 12.755, "c": 7.241}, "sites": [["K", "18e", 0.4391, 0, 0.25], ["B", "18e", 0.1132, 0, 0.25], ["O", "18e", 0.2163, 0, 0.25], ["O", "18e", 0.8917, 0, 0.25]], "relaxed_in": "r²SCAN", "starting_structure": "a measured one from the Crystallography Open Database"}, "values": {"electronic_permittivity": 2.27, "refractive_index": 1.51, "principal_refractive_indices": [1.438, 1.54, 1.54], "birefringence": 0.103, "reflectance_below_the_gap": 0.041, "electronic_polarisability_Å3_per_formula_unit": 4.03, "electronic_permittivity_tensor": [[2.37, 0, 0], [0, 2.37, 0], [0, 0, 2.07]], "born_charges_e": [{"site": "K", "mean": 1.18, "tensor": [[1.15, 0, 0], [0, 1.25, 0], [0, -0.02, 1.15]]}, {"site": "B", "mean": 1.92, "tensor": [[2.93, 0, 0], [0, 2.19, 0.01], [0, 0.01, 0.65]]}, {"site": "O1", "mean": -1.59, "tensor": [[-2.34, 0, 0], [0, -1.29, -0.03], [0, -0.01, -1.15]]}, {"site": "O2", "mean": -1.51, "tensor": [[-1.35, 0, 0], [0, -2.55, -0.03], [0, -0.03, -0.64]]}]}, "measured": ["Measured: refractive index 1.45 (hexagonal, at 589 nm, along c).", "Measured: refractive index 1.45 (at 589 nm, least principal value)."], "ground_state": {"method": "r²SCAN", "program": "dft", "energy_above_hull_meV_per_atom": 0, "magnetic_order": "none"}, "run_times": {"this_property": ["HSE06 single point (24 atoms, 2×2×2 k-mesh): 9 s on 16 vCPUs (AMD EPYC).", "HSE06 DFPT permittivity and Born charges with their ground state (24 atoms, 2×2×2 k-mesh, further k-points of its own for the field's response): 32 s on 16 vCPUs (AMD EPYC).", "Together these used 11 vCPU-minutes."]}}